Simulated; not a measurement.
{"film": "amorphous In–Ga–Zn oxide (In:Ga:Zn = 5:1:6)", "defect": "one added H", "method": "Plane-wave PAW DFT in VASP 6.6.1, with the potentials In_d, Ga_d_GW, Zn, O and H, at 450 eV, in a periodic amorphous cell of about 72 metal atoms, made self-consistent at the one k-point (¼, ¼, ¼). Each run begins with a rough one in PBEsol, which in a charged cell gives a BRMIX warning, as it starts from neutral atoms. Every run is a single point at a structure that r²SCAN relaxed in our DFT code, in a cell that a learned potential had quenched. A defect's structure is a minimum from a search about one site. It needn't be the lowest there, nor its charge the stable one. The cell has one defect for about 100 O, and a uniform background cancels any charge. Its O are matched to the perfect film's by the least movement, which also names any vacant site, and a distance from the defect is from the nearest of that site and its H. r²SCAN and LAK are meta-GGAs, and HSE06 is a screened hybrid. A quadrupole coupling, as NMR sees it, is C_Q = eQV_zz/h, where V_zz is the largest principal value in size of the electric field gradient at the nucleus, with the atoms at rest and no spin. η is that tensor's asymmetry, from 0 to 1, and near 1 the sign of C_Q means little. Q is 2.85783 for ²H, −25.58 for ¹⁷O, 772 for ¹¹⁵In, 107 for ⁷¹Ga and 122 for ⁶⁷Zn, in mb (Pyykkö, Mol. Phys. 116, 1328, 2018), the last good to 8%. The cores are frozen, so their polarisation is left out. The atoms described are any H, any hydroxyl's O, the nearest metal to any H on metal and, where electrons are trapped, the nearby metal or pair of metals whose spheres gain most s electrons in r²SCAN. Beside an H, those must also match the metals that hold the electrons in our DFT code. If that leaves no O or no metal, the most changed one is added, which is that within 4 Å whose 1s level the defect moves most, up or down. In, Ga and Zn count as bonded to O within 2.65, 2.35 and 2.5 Å, and to H within 2.45, 2.2 and 2.25, and H to O within 1.3.", "film's_making": "The film is modelled by 7 cubic, periodic and stoichiometric cells of 162 atoms, with no surface and no hydrogen of their own. A learned potential cooled each from a melt, at 10 K/ps from 1,900 to 700 K, at no pressure. 1 more of this film's cells was dropped for beginning to crystallise. r²SCAN relaxed the cells to zero pressure, though a cube keeps a shear stress of about 1 GPa, and aged them: it put a vacancy (neutral, and +2) or a proton at each O, or a hydride beside each metal atom, relaxed, undid that and relaxed again, and kept any form that was over 0.04 eV lower with no O–O or metal–metal bond. A wider search can still find lower ones. A sputtered or ALD film isn't made so, and its structure may differ.", "known_errors": "Against PySCF's r²SCAN with all electrons in 11 small molecules, the gradients at In, Ga and Zn were on average 10 to 12% too small with the usual potentials, and 2 to 4% with semicore ones, which free the next s and p shells. With either they were about 4% too small at O, and 3% too large at H. In four cells of amorphous InGaZnO₄, semicore potentials raised In's by 10%, Ga's by 9% and Zn's by 4%. No value here is corrected for that. In five defects' cells with the usual potentials, a cutoff of 600 eV or four k-points moved an element's in r²SCAN by under 1% on average. No larger cell was tried, and no second code has repeated a film.", "lab_check": "Against seven measured couplings of Zn, Ga and O in crystalline oxides and hydroxides, r²SCAN's median miss was 20%, which misses our bar of 15%, LAK's 20% and HSE06's 18%. r²SCAN's were 20 to 26% too small at three Ga, 43% at the one Zn, and up to 17% too large at three O. With semicore potentials, which we tried afterwards, its median miss was 18%. We found none at In or H, or in a film.", "series": "Quadrupole couplings: added H atoms in amorphous In–Ga–Zn oxide (In:Ga:Zn = 5:1:6)", "cell": {"name": "cell 3, site 73", "atoms_with_no_defect": "In30 Ga6 Zn36 O90", "side_Å": 12.78, "film's_density_g/cm³": 6.14}, "charge": "−1", "hydrogen_is": "H on metal", "atoms_within_4_Å_of_the_defect_or_described_below,_by_their_numbers_in_this_cell,_xyz_in_Å": "H 162: 0.00 0.00 0.00; Zn 67: -1.02 1.04 0.80; Zn 57: -0.52 -1.41 -0.84; O 73: 0.35 0.87 -2.54; O 160: -1.56 -2.12 0.67; O 109: -0.75 0.43 2.65; Ga 33: 1.84 -0.10 -2.14; O 95: 1.14 -1.81 -1.86; O 126: -0.99 2.73 -0.23; O 154: 2.89 0.44 -0.64; Zn 60: 0.27 2.53 -1.62; In 9: -0.61 -1.77 2.45; O 78: -2.98 0.99 0.43; O 150: -2.01 -1.22 -2.14; O 116: 1.42 -1.38 2.58; O 89: 1.84 2.15 1.74; In 19: 1.35 0.69 3.09; In 26: -3.36 0.29 -1.58; Zn 48: 3.60 -0.97 0.46", "about_this_form": ["This form came from a search for H on metal, which usually isn't the lowest at this charge: in r²SCAN a hydroxyl beside a metal–metal bond is often lower."], "nuclei": [{"nucleus": "²H of atom 162", "is": "an H on metal", "neighbours_(and_how_many_O_each_metal_has)": "Zn at 1.66 Å (3 O), Zn at 1.72 Å (3 O); nearest O at 2.71 and 2.72 Å", "C_Q_MHz": {"r²SCAN": 0.059, "LAK": 0.06, "HSE06": 0.061}, "η": {"r²SCAN": 0.39, "LAK": 0.38, "HSE06": 0.39}}, {"nucleus": "¹⁷O of atom 73", "is": "the most changed O within 4 Å", "neighbours_(and_how_many_O_each_metal_has)": "Ga at 1.82 Å (4 O), Zn at 1.90 Å (4 O), In at 2.16 Å (5 O)", "from_the_defect_Å": 2.71, "in_the_perfect_film": "Ga at 1.87 Å (4 O), Zn at 2.02 Å (4 O), Zn at 2.10 Å (4 O), Zn at 2.14 Å (4 O)", "moved_from_there_Å": 1.54, "in_the_perfect_film_in_r²SCAN": {"C_Q_MHz": 4.5, "η": 0.96}, "C_Q_MHz": {"r²SCAN": -4.67, "LAK": -4.54, "HSE06": -4.83}, "η": {"r²SCAN": 0.86, "LAK": 0.81, "HSE06": 0.87}}, {"nucleus": "⁶⁷Zn of atom 67", "is": "the nearest metal to an H on metal", "neighbours": "O at 1.97, 1.98 and 2.00 Å; H at 1.66 Å; nearest metal Zn at 2.99 Å", "from_the_defect_Å": 1.66, "in_the_perfect_film": "O at 1.94, 1.94, 2.04 and 2.14 Å; nearest metal Zn at 2.93 Å", "moved_from_there_Å": 0.15, "in_the_perfect_film_in_r²SCAN": {"C_Q_MHz": -24.8, "η": 0.74}, "C_Q_MHz": {"r²SCAN": 18.5, "LAK": 19.0, "HSE06": 19.1}, "η": {"r²SCAN": 0.64, "LAK": 0.61, "HSE06": 0.64}}], "other_atoms_within_4_Å": {"columns": "the atom (and its neighbours), its distance from the defect in Å, C_Q in MHz in the perfect film in r²SCAN, the same here in r²SCAN, LAK and HSE06, and η here in r²SCAN", "rows": ["Zn 57 (3 O and 1 H, was 4 O) 1.72 26.0 18.4 18.8 18.6 0.83", "O 160 (InZn2) 2.72 4.35 3.73 3.36 3.92 0.56", "O 109 (In3Zn) 2.79 -1.93 1.21 1.21 -1.19 0.81", "Ga 33 (4 O) 2.83 22.5 16.1 16.0 16.5 0.78", "O 95 (InGaZn2) 2.84 -2.03 1.77 1.71 1.81 0.80", "O 126 (In2Zn2) 2.91 -1.68 2.27 1.99 2.46 0.72", "O 154 (In2GaZn) 2.99 3.09 3.16 3.00 3.17 0.73", "Zn 60 (4 O) 3.02 -19.2 34.3 34.8 34.8 0.20", "In 9 (5 O) 3.08 -145 -199 -197 -213 0.68", "O 78 (In2Zn2) 3.17 -2.08 2.32 2.29 2.42 0.93", "O 150 (InZn3) 3.18 -1.94 -2.24 -2.14 -2.32 0.62", "O 116 (In3) 3.25 4.65 5.11 4.62 5.44 0.38", "O 89 (In2Zn) 3.32 4.15 4.48 4.09 4.76 0.84", "In 19 (5 O, was 4 O) 3.44 342 265 262 278 0.20", "In 26 (5 O) 3.73 -269 -269 -265 -285 0.68", "Zn 48 (4 O) 3.76 27.5 25.3 25.7 26.2 0.66"]}, "run_times": ["r²SCAN ground state, with core levels and field gradients, in VASP, 2 runs (162 to 163 atoms): 515 to 588 s each on 16 vCPUs (AMD EPYC).", "LAK ground state, with core levels and field gradients, in VASP (163 atoms): 526 s on 16 vCPUs (Intel Xeon).", "HSE06 ground state, with core levels and field gradients, in VASP (163 atoms): 2,958 s on 16 vCPUs (AMD EPYC)."]}